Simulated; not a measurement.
{"formula": "BaPd2Sn2", "space_group": "P2_1/m", "property": "Mössbauer parameters", "of": {"nucleus": "119Sn"}, "method": {"name": "r²SCAN", "program": "dft", "known_error": "In our tests its isomer shifts missed 27 measured ones by 0.12 mm/s on average, and its splittings were typically a quarter off, and too large for tin(II)."}, "notes": ["The parameters are for atoms at rest. Velocities are for the γ ray of 23.87 keV. The splitting has the sign of eQVzz, for the excited level's tabulated quadrupole moment Q of −132 mb (Stone, IAEA, INDC(NDS)-0833, 2021). A site's number counts its element's sites in the structure's order.", "The isomer shift is against CaSnO₃ or SnO₂, from the density at the nucleus by a straight line that is fitted to the measured shifts of 27 sites. How well it ranks similar crystals hasn't been tested.", "Spin–orbit coupling is left out, which can move the gradients at and beside Sn. In our tests it moved some heavy elements' by next to nothing, and Bi's in Bi₂Se₃ by over half.", "Where the asymmetry is near 1, the signs and Vzz's axis say little."], "structure": {"cell": {"a": 4.843, "b": 4.776, "c": 10.611, "beta": 92.14}, "sites": [["Ba", "2e", 0.2352, 0.25, 0.2467], ["Pd", "2e", 0.264, 0.25, 0.6287], ["Pd", "2e", 0.8056, 0.25, 0.0028], ["Sn", "2e", 0.2922, 0.25, 0.8896], ["Sn", "2e", 0.7535, 0.25, 0.5003]], "relaxed_in": "r²SCAN", "starting_structure": "a calculated one from the Open Quantum Materials Database"}, "values": {"sites": {"Sn1": {"isomer_shift_mm_per_s": 1.92, "quadrupole_splitting_mm_per_s": 0.56, "Vzz_1e21_V_per_m2": -6.08, "asymmetry": 0.84, "Vzz_axis": "at 24° to its shortest bond (to Pd)"}, "Sn2": {"isomer_shift_mm_per_s": 2.03, "quadrupole_splitting_mm_per_s": 1.15, "Vzz_1e21_V_per_m2": -13.8, "asymmetry": 0.09, "Vzz_axis": "along c"}}, "mean_isomer_shift_mm_per_s": 1.98}, "ground_state": {"method": "r²SCAN", "program": "dft", "energy_above_hull_meV_per_atom": 0, "magnetic_order": "none"}, "notes_on_the_results": {"notes": ["By Löwdin's projections, Sn1's valence shell holds 1.41 s and 2.72 p electrons, of which the p orbital along the axis of Vzz holds 0.95 electrons, and the two across it 0.88 each on average; Sn2's valence shell holds 1.42 s and 2.64 p electrons, of which the p orbital along the axis of Vzz holds 1.01 electrons, and the two across it 0.82 each on average. These counts move charge from anions to cations, so they compare only between sites with like neighbours, and to about 0.03 electron. In our tests an imbalance of under 0.2 electron followed the gradient poorly. In a few test crystals an s electron was worth about +3.6 mm/s of shift, and a p electron −0.4."]}, "run_times": {"this_property": ["r²SCAN single point with electric field gradients, 2 runs (10 atoms): 27 s (756 k-points) and 57 s (1,690 k-points) on 16 vCPUs (Intel Xeon).", "r²SCAN single point (10 atoms, 360 k-points): 30 s on 16 vCPUs (Intel Xeon).", "Together these used 30 vCPU-minutes."]}}